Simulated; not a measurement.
{"formula": "PaTeClO6", "space_group": "Imma", "property": "orbital make-up of the electronic states", "method": {"name": "r²SCAN, with Löwdin's projections of the states", "program": "our DFT code", "known_error": "In our tests on 61 crystals, our DFT code and VASP agreed within 0.05 eV on a centre and 1 point on a share nine times in ten, but another choice of orbitals often changes a share by 10 to 60% of itself, and typically moves a centre by 0.1 eV, or by 0.3 for an early metal's d and 0.7 for a metal's p."}, "notes": ["Our DFT code projects the states on free atoms' orbitals, made orthogonal by Löwdin's method, and our own script averages over energy, so counts and shares are approximate.", "A shell's centre is the mean energy of the middle 80% of its filled states, over all its element's atoms, and its marks are the means around their 10% and 90% points. Its count includes its share of the bonds, so a formally empty shell has one too.", "What a shell has below the lowest energy that is counted, as in the 2s bands of N, O and F, is left out, so its count can be short.", "Energies are from the valence-band top, and states are counted down to −12 eV, or −17 for Te 5s. A shell may have gaps between its marks, so its centre is a mean and needn't be a level. Weight in a distant band can pull a mark far out, and the centre too.", "In reality the 5f states of Pa are much changed by spin–orbit coupling and by correlation, which are left out, so their figures are only a rough guide.", "The shares of the highest filled and the lowest empty state are means over any states that are degenerate with them. Those within 0.3 eV can differ, since a flatter band nearby can outweigh that state.", "The rest of the states lies in shells that aren't named, such as most elements' outer s, or in no orbital, as between the atoms. Most metals' empty p shells aren't projected on, so their neighbours' counts and shares take in part of that weight.", "The d shell of Pa is wide enough to take in part of the neighbours' states, so its weight in the filled states can be too high.", "These states are calculated without spin–orbit coupling, which would split Te 5p.", "The remaining notes are on the crystal's structure and ground state.", "Few compounds of Pa have been made, so a missing competing phase is likelier than usual.", "Where empty 5f levels set the gap, that in r²SCAN can be far narrower than a hybrid functional's, and we haven't tested it against measurement."], "values": {"filled_shells": {"Pa 6d": {"electrons_per_atom": 1.5, "centre_eV": -3.54, "lower_mark_eV": -6.2, "upper_mark_eV": -1.4}, "Pa 5f": {"electrons_per_atom": 1.5, "centre_eV": -2.23, "lower_mark_eV": -4.8, "upper_mark_eV": -0.9}, "Te 5s": {"electrons_per_atom": 0.7, "centre_eV": -9.98, "lower_mark_eV": -14.8, "upper_mark_eV": -6.8}, "Te 5p": {"electrons_per_atom": 1.2, "centre_eV": -5.65, "lower_mark_eV": -7.7, "upper_mark_eV": -3.5}, "Cl 3p": {"electrons_per_atom": 4.7, "centre_eV": -2.21, "lower_mark_eV": -5.5, "upper_mark_eV": -0.2}, "O 2p": {"electrons_per_atom": 4.7, "centre_eV": -2.66, "lower_mark_eV": -5.8, "upper_mark_eV": -0.9}}, "shares_within_0.3_eV_of_the_valence_band_top_percent": {"Cl 3p": 54, "O 2p": 42, "Pa 5f": 2, "Pa 6d": 1, "the rest": 2}, "shares_within_0.3_eV_of_the_conduction_band_bottom_percent": {"Pa 5f": 49, "Te 5s": 18, "O 2p": 18, "Cl 3p": 4, "Pa 6d": 2, "the rest": 10}, "shares_of_the_highest_filled_state_percent": {"Cl 3p": 65, "O 2p": 32, "Pa 6d": 2}, "shares_of_the_lowest_empty_state_percent": {"Pa 5f": 57, "Te 5s": 15, "O 2p": 15, "Cl 3p": 4, "the rest": 9}}, "structure": {"cell": {"a": 7.229, "b": 8.684, "c": 10.422}, "sites": [["Pa", "4a", 0, 0, 0], ["Te", "4c", 0.25, 0.25, 0.25], ["Cl", "4e", 0, 0.25, 0.7407], ["O", "4e", 0, 0.25, 0.3156], ["O", "4e", 0, 0.25, 0.9028], ["O", "16j", 0.1946, 0.0951, 0.1253]], "relaxed_in": "r²SCAN", "starting_structure": "a calculated one from the Alexandria database"}, "ground_state": {"method": "r²SCAN", "program": "our DFT code", "energy_above_hull_meV_per_atom": 90, "magnetic_order": "none"}, "run_times": {"this_property": ["Our DFT code, r²SCAN single point with density of states (18 atoms, 5×5×5 k-mesh, 10×10×10 k-mesh for the density of states): 20 s on 16 vCPUs (AMD EPYC)."]}}